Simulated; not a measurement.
{"formula": "K2Pd(CN)4", "space_group": "P2_1/c", "property": "elastic stiffness", "method": {"name": "r²SCAN, from the stresses under strains of about 1% with the atoms relaxed, at 0 K", "program": "dft", "known_error": "In our tests of r²SCAN on semiconductors and insulators without moments, the bulk modulus was typically 6% from the measured one (167 crystals), and the shear modulus 4%, mostly too high (57)."}, "notes": ["The constants are the independent ones, in Voigt's notation, with x along a and y in the plane of a and b.", "The first three moduli are a polycrystal's, as Hill's means of Reuss's and Voigt's bounds, and they give the sound speeds and the Debye temperature. The hydrostatic bulk modulus is a single crystal's, in the limit of zero pressure. The minimum conductivity is Cahill's estimate of what vibrations alone would carry in the same solid fully disordered, at high temperature, and isn't the crystal's.", "An elastically stable crystal can still have unstable vibrations.", "The remaining notes are on the crystal's structure and ground state.", "The gap in r²SCAN is typically 20 to 30% too narrow, by our tests."], "caution": "Some of these results are doubtful; see the notes after them.", "values": {"bulk_modulus_GPa": 14.8, "shear_modulus_GPa": 4.6, "young_modulus_GPa": 12.4, "poisson_ratio": 0.36, "elastically_stable": true, "elastic_constants_GPa": {"C11": 17.6, "C12": 15.8, "C13": 10.3, "C22": 38.5, "C23": 14.9, "C33": 17.2, "C44": 5.8, "C55": 3.6, "C66": 4.8, "C15": -1.9, "C25": -2.5, "C35": -2.6, "C46": -1.9}, "density_g_per_cm3": 2.15, "hydrostatic_bulk_modulus_GPa": 12.3, "bulk_modulus_bounds_GPa": [12.3, 17.3], "shear_modulus_bounds_GPa": [4.1, 5.0], "universal_anisotropy_index": 1.5, "bulk_over_shear_modulus": 3.25, "young_moduli_along_x_y_z_GPa": [9.6, 21.5, 9.4], "linear_compressibilities_along_x_y_z_per_TPa": [39.6, -4.92, 46.4], "longitudinal_sound_speed_km_per_s": 3.12, "transverse_sound_speed_km_per_s": 1.46, "mean_sound_speed_km_per_s": 1.64, "debye_temperature_K": 179, "minimum_lattice_thermal_conductivity_W_per_m_K": 0.45}, "structure": {"cell": {"a": 4.304, "b": 7.831, "c": 13.279, "beta": 93.23}, "sites": [["K", "4e", 0.2791, 0.0468, 0.6551], ["Pd", "2a", 0, 0, 0], ["C", "4e", 0.157, 0.221, 0.9504], ["C", "4e", 0.1601, 0.6228, 0.3832], ["N", "4e", 0.2452, 0.1464, 0.425], ["N", "4e", 0.2472, 0.7004, 0.3155]], "relaxed_in": "r²SCAN", "starting_structure": "a calculated one from the Materials Project"}, "ground_state": {"method": "r²SCAN", "program": "dft", "energy_above_hull_meV_per_atom": 94, "magnetic_order": "none"}, "notes_on_the_results": {"notes": ["The crystal is so anisotropic that its polycrystal's bulk modulus, and what follows from that, is only a rough guide."]}, "run_times": {"this_property": ["r²SCAN relaxation in a fixed cell for the elastic constants, 9 runs (22 atoms, 48 k-points): from 9 s (1 step) to 23 s (5 steps) on 16 vCPUs (AMD EPYC), summing to 2.5 min."]}}